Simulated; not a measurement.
{"formula": "SiO2", "space_group": "Cmc2_1", "property": "infrared spectrum", "method": {"name": "r²SCAN, from the harmonic vibrations at Γ and the Born charges", "program": "dft", "known_error": "In our tests of r²SCAN on 200 measured infrared and Raman lines of 41 crystals, half of the frequencies were within 1.6% and nine in ten within 7%, soft ones worst, but no intensity was compared with a measurement."}, "notes": ["By symmetry, the optical modes are 25A2, seen in Raman spectra alone; and 28A1 + 24B1 + 28B2, seen in both Raman and infrared spectra.", "Only a few kinds of bond are examined in naming a mode's motion, so it may also stretch others.", "The lines are at their harmonic, transverse frequencies. Stability away from Γ wasn't calculated. Intensities are areas, averaged over directions and for a mole of the formula as it's written. A relative one has the largest as 100, and is null where symmetry forbids the line. Brackets give the direction of the field that is absorbed. Only the main shares of the kinetic energy are given.", "The remaining notes are on the crystal's structure and ground state.", "The gap in r²SCAN is typically 20 to 30% too narrow, by our tests."], "caution": "Some of these results are doubtful; see the notes after them.", "values": {"infrared_active_lines": 80, "strongest_line_cm-1": 1095, "its_intensity_km_per_mol": 572, "total_intensity_km_per_mol": 2403, "highest_polar_longitudinal_frequency_cm-1": 1270, "lines": [{"frequency_cm-1": 2, "symmetry": "A2", "relative_intensity": null, "raman_active": true, "kinetic_energy": "O 80%, Si 20%"}, {"frequency_cm-1": 23, "symmetry": "A2", "relative_intensity": null, "raman_active": true, "kinetic_energy": "O 86%"}, {"frequency_cm-1": 35, "symmetry": "B1 (∥ a)", "relative_intensity": 0, "raman_active": true, "kinetic_energy": "O 75%, Si 25%"}, {"frequency_cm-1": 65, "symmetry": "B1 (∥ a)", "relative_intensity": 0, "raman_active": true, "kinetic_energy": "O 73%, Si 27%"}, {"frequency_cm-1": 78, "symmetry": "A1 (∥ c)", "relative_intensity": 0, "raman_active": true, "kinetic_energy": "O 72%, Si 28%"}, {"frequency_cm-1": 82, "symmetry": "A1 (∥ c)", "relative_intensity": 0, "raman_active": true, "kinetic_energy": "O 66%, Si 34%"}, {"frequency_cm-1": 87, "symmetry": "A2", "relative_intensity": null, "raman_active": true, "kinetic_energy": "O 77%, Si 23%"}, {"frequency_cm-1": 89, "symmetry": "B2 (∥ b)", "relative_intensity": 0, "raman_active": true, "kinetic_energy": "O 63%, Si 37%"}, {"frequency_cm-1": 97, "symmetry": "B2 (∥ b)", "relative_intensity": 0, "raman_active": true, "kinetic_energy": "O 80%, Si 20%"}, {"frequency_cm-1": 112, "symmetry": "A1 (∥ c)", "relative_intensity": 0, "raman_active": true, "kinetic_energy": "O 62%, Si 38%"}, {"frequency_cm-1": 113, "symmetry": "B1 (∥ a)", "relative_intensity": 0, "raman_active": true, "kinetic_energy": "O 75%, Si 25%"}, {"frequency_cm-1": 137, "symmetry": "A2", "relative_intensity": null, "raman_active": true, "kinetic_energy": "O 80%, Si 20%"}, {"frequency_cm-1": 139, "symmetry": "B2 (∥ b)", "relative_intensity": 0, "raman_active": true, "kinetic_energy": "O 87%"}, {"frequency_cm-1": 140, "symmetry": "A1 (∥ c)", "relative_intensity": 0, "raman_active": true, "kinetic_energy": "O 87%"}, {"frequency_cm-1": 145, "symmetry": "B1 (∥ a)", "relative_intensity": 0, "raman_active": true, "kinetic_energy": "O 91%"}, {"frequency_cm-1": 165, "symmetry": "A2", "relative_intensity": null, "raman_active": true, "kinetic_energy": "O 80%, Si 20%"}, {"frequency_cm-1": 192, "symmetry": "B1 (∥ a)", "relative_intensity": 0, "raman_active": true, "kinetic_energy": "O 73%, Si 27%"}, {"frequency_cm-1": 197, "symmetry": "B2 (∥ b)", "relative_intensity": 0, "raman_active": true, "kinetic_energy": "O 72%, Si 28%"}, {"frequency_cm-1": 206, "symmetry": "A1 (∥ c)", "relative_intensity": 0, "raman_active": true, "kinetic_energy": "O 88%"}, {"frequency_cm-1": 223, "symmetry": "A1 (∥ c)", "relative_intensity": 0, "raman_active": true, "kinetic_energy": "O 85%, Si 15%"}, {"frequency_cm-1": 236, "symmetry": "A2", "relative_intensity": null, "raman_active": true, "kinetic_energy": "O 70%, Si 30%"}, {"frequency_cm-1": 251, "symmetry": "B1 (∥ a)", "relative_intensity": 0, "raman_active": true, "kinetic_energy": "O 84%, Si 16%"}, {"frequency_cm-1": 252, "symmetry": "A2", "relative_intensity": null, "raman_active": true, "kinetic_energy": "O 72%, Si 28%"}, {"frequency_cm-1": 256, "symmetry": "B2 (∥ b)", "relative_intensity": 0, "raman_active": true, "kinetic_energy": "O 87%"}, {"frequency_cm-1": 258, "symmetry": "A1 (∥ c)", "relative_intensity": 0, "raman_active": true, "kinetic_energy": "O 86%"}, {"frequency_cm-1": 270, "symmetry": "B2 (∥ b)", "relative_intensity": 0, "raman_active": true, "kinetic_energy": "O 59%, Si 41%"}, {"frequency_cm-1": 272, "symmetry": "B1 (∥ a)", "relative_intensity": 0, "raman_active": true, "kinetic_energy": "O 95%"}, {"frequency_cm-1": 284, "symmetry": "A2", "relative_intensity": null, "raman_active": true, "kinetic_energy": "O 91%"}, {"frequency_cm-1": 286, "symmetry": "A1 (∥ c)", "relative_intensity": 0, "raman_active": true, "kinetic_energy": "O 70%, Si 30%"}, {"frequency_cm-1": 294, "symmetry": "B2 (∥ b)", "relative_intensity": 0, "raman_active": true, "kinetic_energy": "O 82%, Si 18%"}, {"frequency_cm-1": 299, "symmetry": "B1 (∥ a)", "relative_intensity": 0, "raman_active": true, "kinetic_energy": "O 88%"}, {"frequency_cm-1": 328, "symmetry": "B2 (∥ b)", "relative_intensity": 0, "raman_active": true, "kinetic_energy": "O 89%"}, {"frequency_cm-1": 333, "symmetry": "A2", "relative_intensity": null, "raman_active": true, "kinetic_energy": "O 73%, Si 27%"}, {"frequency_cm-1": 336, "symmetry": "A1 (∥ c)", "relative_intensity": 0, "raman_active": true, "kinetic_energy": "O 85%, Si 15%"}, {"frequency_cm-1": 342, "symmetry": "A2", "relative_intensity": null, "raman_active": true, "kinetic_energy": "O 66%, Si 34%"}, {"frequency_cm-1": 345, "symmetry": "B1 (∥ a)", "relative_intensity": 0, "raman_active": true, "kinetic_energy": "O 97%"}, {"frequency_cm-1": 357, "symmetry": "A1 (∥ c)", "relative_intensity": 0, "raman_active": true, "kinetic_energy": "O 74%, Si 26%"}, {"frequency_cm-1": 363, "symmetry": "B2 (∥ b)", "relative_intensity": 2, "raman_active": true, "kinetic_energy": "O 74%, Si 26%"}, {"frequency_cm-1": 371, "symmetry": "A2", "relative_intensity": null, "raman_active": true, "kinetic_energy": "O 97%"}, {"frequency_cm-1": 385, "symmetry": "A1 (∥ c)", "relative_intensity": 0, "raman_active": true, "kinetic_energy": "O 71%, Si 29%"}, {"frequency_cm-1": 387, "symmetry": "A2", "relative_intensity": null, "raman_active": true, "kinetic_energy": "O 89%"}, {"frequency_cm-1": 393, "symmetry": "B2 (∥ b)", "relative_intensity": 1, "raman_active": true, "kinetic_energy": "O 78%, Si 22%"}, {"frequency_cm-1": 398, "symmetry": "A2", "relative_intensity": null, "raman_active": true, "kinetic_energy": "O 88%"}, {"frequency_cm-1": 398, "symmetry": "B1 (∥ a)", "relative_intensity": 7, "raman_active": true, "kinetic_energy": "O 66%, Si 34%"}, {"frequency_cm-1": 404, "symmetry": "B1 (∥ a)", "relative_intensity": 6, "raman_active": true, "kinetic_energy": "O 88%"}, {"frequency_cm-1": 418, "symmetry": "A1 (∥ c)", "relative_intensity": 2, "raman_active": true, "kinetic_energy": "O 64%, Si 36%"}, {"frequency_cm-1": 421, "symmetry": "B2 (∥ b)", "relative_intensity": 0, "raman_active": true, "kinetic_energy": "O 94%"}, {"frequency_cm-1": 425, "symmetry": "B1 (∥ a)", "relative_intensity": 2, "raman_active": true, "kinetic_energy": "O 80%, Si 20%"}, {"frequency_cm-1": 429, "symmetry": "A2", "relative_intensity": null, "raman_active": true, "kinetic_energy": "O 71%, Si 29%"}, {"frequency_cm-1": 429, "symmetry": "A1 (∥ c)", "relative_intensity": 5, "raman_active": true, "kinetic_energy": "O 74%, Si 26%"}, {"frequency_cm-1": 437, "symmetry": "B2 (∥ b)", "relative_intensity": 6, "raman_active": true, "kinetic_energy": "O 72%, Si 28%"}, {"frequency_cm-1": 438, "symmetry": "A1 (∥ c)", "relative_intensity": 0, "raman_active": true, "kinetic_energy": "O 78%, Si 22%"}, {"frequency_cm-1": 444, "symmetry": "B1 (∥ a)", "relative_intensity": 7, "raman_active": true, "kinetic_energy": "O 79%, Si 21%"}, {"frequency_cm-1": 449, "symmetry": "A2", "relative_intensity": null, "raman_active": true, "kinetic_energy": "O 77%, Si 23%"}, {"frequency_cm-1": 454, "symmetry": "B2 (∥ b)", "relative_intensity": 1, "raman_active": true, "kinetic_energy": "O 74%, Si 26%"}, {"frequency_cm-1": 457, "symmetry": "A1 (∥ c)", "relative_intensity": 22, "raman_active": true, "kinetic_energy": "O 67%, Si 33%"}, {"frequency_cm-1": 458, "symmetry": "B1 (∥ a)", "relative_intensity": 0, "raman_active": true, "kinetic_energy": "O 74%, Si 26%"}, {"frequency_cm-1": 467, "symmetry": "B2 (∥ b)", "relative_intensity": 13, "raman_active": true, "kinetic_energy": "O 74%, Si 26%"}, {"frequency_cm-1": 523, "symmetry": "B2 (∥ b)", "relative_intensity": 0, "raman_active": true, "kinetic_energy": "O 58%, Si 42%"}, {"frequency_cm-1": 533, "symmetry": "A2", "relative_intensity": null, "raman_active": true, "kinetic_energy": "O 58%, Si 42%"}, {"frequency_cm-1": 543, "symmetry": "B1 (∥ a)", "relative_intensity": 5, "raman_active": true, "kinetic_energy": "O 58%, Si 42%"}, {"frequency_cm-1": 553, "symmetry": "A1 (∥ c)", "relative_intensity": 2, "raman_active": true, "kinetic_energy": "Si 56%, O 44%"}, {"frequency_cm-1": 569, "symmetry": "A1 (∥ c)", "relative_intensity": 0, "raman_active": true, "kinetic_energy": "Si 51%, O 49%"}, {"frequency_cm-1": 635, "symmetry": "B2 (∥ b)", "relative_intensity": 4, "raman_active": true, "kinetic_energy": "Si 56%, O 44%"}, {"frequency_cm-1": 689, "symmetry": "A2", "relative_intensity": null, "raman_active": true, "kinetic_energy": "Si 80%, O 20%"}, {"frequency_cm-1": 710, "symmetry": "B1 (∥ a)", "relative_intensity": 0, "raman_active": true, "kinetic_energy": "Si 72%, O 28%"}, {"frequency_cm-1": 748, "symmetry": "B2 (∥ b)", "relative_intensity": 0, "raman_active": true, "kinetic_energy": "Si 76%, O 24%"}, {"frequency_cm-1": 749, "symmetry": "A1 (∥ c)", "relative_intensity": 0, "raman_active": true, "kinetic_energy": "Si 72%, O 28%"}, {"frequency_cm-1": 752, "symmetry": "B2 (∥ b)", "relative_intensity": 0, "raman_active": true, "kinetic_energy": "Si 81%, O 19%"}, {"frequency_cm-1": 775, "symmetry": "B2 (∥ b)", "relative_intensity": 0, "raman_active": true, "kinetic_energy": "Si 87%", "motion": "stretches Si–O"}, {"frequency_cm-1": 775, "symmetry": "A1 (∥ c)", "relative_intensity": 0, "raman_active": true, "kinetic_energy": "Si 85%, O 15%", "motion": "stretches Si–O"}, {"frequency_cm-1": 776, "symmetry": "B2 (∥ b)", "relative_intensity": 4, "raman_active": true, "kinetic_energy": "Si 84%, O 16%", "motion": "stretches Si–O"}, {"frequency_cm-1": 777, "symmetry": "B1 (∥ a)", "relative_intensity": 0, "raman_active": true, "kinetic_energy": "Si 87%", "motion": "stretches Si–O"}, {"frequency_cm-1": 782, "symmetry": "A2", "relative_intensity": null, "raman_active": true, "kinetic_energy": "Si 90%"}, {"frequency_cm-1": 787, "symmetry": "A2", "relative_intensity": null, "raman_active": true, "kinetic_energy": "Si 91%", "motion": "stretches Si–O"}, {"frequency_cm-1": 794, "symmetry": "A1 (∥ c)", "relative_intensity": 1, "raman_active": true, "kinetic_energy": "Si 85%, O 15%", "motion": "stretches Si–O"}, {"frequency_cm-1": 798, "symmetry": "B1 (∥ a)", "relative_intensity": 2, "raman_active": true, "kinetic_energy": "Si 88%"}, {"frequency_cm-1": 802, "symmetry": "A1 (∥ c)", "relative_intensity": 2, "raman_active": true, "kinetic_energy": "Si 83%, O 17%"}, {"frequency_cm-1": 807, "symmetry": "B1 (∥ a)", "relative_intensity": 0, "raman_active": true, "kinetic_energy": "Si 90%"}, {"frequency_cm-1": 808, "symmetry": "A2", "relative_intensity": null, "raman_active": true, "kinetic_energy": "Si 83%, O 17%", "motion": "stretches Si–O"}, {"frequency_cm-1": 811, "symmetry": "B2 (∥ b)", "relative_intensity": 1, "raman_active": true, "kinetic_energy": "Si 83%, O 17%", "motion": "stretches Si–O"}, {"frequency_cm-1": 1077, "symmetry": "A1 (∥ c)", "relative_intensity": 29, "raman_active": true, "kinetic_energy": "O 78%, Si 22%", "motion": "stretches Si–O"}, {"frequency_cm-1": 1077, "symmetry": "B2 (∥ b)", "relative_intensity": 0, "raman_active": true, "kinetic_energy": "O 78%, Si 22%", "motion": "stretches Si–O"}, {"frequency_cm-1": 1084, "symmetry": "A1 (∥ c)", "relative_intensity": 8, "raman_active": true, "kinetic_energy": "O 76%, Si 24%", "motion": "stretches Si–O"}, {"frequency_cm-1": 1085, "symmetry": "B1 (∥ a)", "relative_intensity": 0, "raman_active": true, "kinetic_energy": "O 76%, Si 24%", "motion": "stretches Si–O"}, {"frequency_cm-1": 1086, "symmetry": "A2", "relative_intensity": null, "raman_active": true, "kinetic_energy": "O 77%, Si 23%", "motion": "stretches Si–O"}, {"frequency_cm-1": 1086, "symmetry": "A1 (∥ c)", "relative_intensity": 70, "raman_active": true, "kinetic_energy": "O 77%, Si 23%", "motion": "stretches Si–O"}, {"frequency_cm-1": 1094, "symmetry": "A2", "relative_intensity": null, "raman_active": true, "kinetic_energy": "O 76%, Si 24%", "motion": "stretches Si–O"}, {"frequency_cm-1": 1095, "symmetry": "B2 (∥ b)", "relative_intensity": 100, "raman_active": true, "kinetic_energy": "O 76%, Si 24%", "motion": "stretches Si–O"}, {"frequency_cm-1": 1100, "symmetry": "B1 (∥ a)", "relative_intensity": 86, "raman_active": true, "kinetic_energy": "O 76%, Si 24%", "motion": "stretches Si–O"}, {"frequency_cm-1": 1100, "symmetry": "A1 (∥ c)", "relative_intensity": 0, "raman_active": true, "kinetic_energy": "O 77%, Si 23%", "motion": "stretches Si–O"}, {"frequency_cm-1": 1100, "symmetry": "B2 (∥ b)", "relative_intensity": 0, "raman_active": true, "kinetic_energy": "O 78%, Si 22%", "motion": "stretches Si–O"}, {"frequency_cm-1": 1103, "symmetry": "A2", "relative_intensity": null, "raman_active": true, "kinetic_energy": "O 77%, Si 23%", "motion": "stretches Si–O"}, {"frequency_cm-1": 1105, "symmetry": "B1 (∥ a)", "relative_intensity": 14, "raman_active": true, "kinetic_energy": "O 77%, Si 23%", "motion": "stretches Si–O"}, {"frequency_cm-1": 1161, "symmetry": "B2 (∥ b)", "relative_intensity": 0, "raman_active": true, "kinetic_energy": "O 93%", "motion": "stretches Si–O"}, {"frequency_cm-1": 1178, "symmetry": "B2 (∥ b)", "relative_intensity": 0, "raman_active": true, "kinetic_energy": "O 91%", "motion": "stretches Si–O"}, {"frequency_cm-1": 1180, "symmetry": "A2", "relative_intensity": null, "raman_active": true, "kinetic_energy": "O 87%", "motion": "stretches Si–O"}, {"frequency_cm-1": 1190, "symmetry": "A1 (∥ c)", "relative_intensity": 0, "raman_active": true, "kinetic_energy": "O 87%", "motion": "stretches Si–O"}, {"frequency_cm-1": 1191, "symmetry": "B1 (∥ a)", "relative_intensity": 0, "raman_active": true, "kinetic_energy": "O 86%", "motion": "stretches Si–O"}, {"frequency_cm-1": 1209, "symmetry": "B2 (∥ b)", "relative_intensity": 2, "raman_active": true, "kinetic_energy": "O 78%, Si 22%", "motion": "stretches Si–O"}, {"frequency_cm-1": 1223, "symmetry": "A1 (∥ c)", "relative_intensity": 0, "raman_active": true, "kinetic_energy": "O 76%, Si 24%", "motion": "stretches Si–O"}, {"frequency_cm-1": 1233, "symmetry": "B2 (∥ b)", "relative_intensity": 0, "raman_active": true, "kinetic_energy": "O 75%, Si 25%", "motion": "stretches Si–O"}, {"frequency_cm-1": 1236, "symmetry": "A1 (∥ c)", "relative_intensity": 0, "raman_active": true, "kinetic_energy": "O 79%, Si 21%", "motion": "stretches Si–O"}, {"frequency_cm-1": 1238, "symmetry": "A2", "relative_intensity": null, "raman_active": true, "kinetic_energy": "O 73%, Si 27%", "motion": "stretches Si–O"}, {"frequency_cm-1": 1239, "symmetry": "B1 (∥ a)", "relative_intensity": 6, "raman_active": true, "kinetic_energy": "O 74%, Si 26%", "motion": "stretches Si–O"}]}, "structure": {"cell": {"a": 14.031, "b": 17.374, "c": 5.054}, "sites": [["Si", "4a", 0, 0.1218, 0], ["Si", "4a", 0, 0.2262, 0.5], ["Si", "8b", 0.2043, 0.0487, 0.0664], ["Si", "8b", 0.2061, 0.2887, 0.5673], ["O", "4a", 0, 0.1535, 0.6996], ["O", "4a", 0, 0.1945, 0.1996], ["O", "8b", 0.0925, 0.279, 0.5477], ["O", "8b", 0.0924, 0.0692, 0.0478], ["O", "8b", 0.2288, 0.0193, 0.3607], ["O", "8b", 0.2322, 0.3767, 0.4992], ["O", "8b", 0.2414, 0.2688, 0.8633]], "relaxed_in": "r²SCAN", "starting_structure": "a calculated one from the Materials Project"}, "ground_state": {"method": "r²SCAN", "program": "dft", "energy_above_hull_meV_per_atom": 13, "magnetic_order": "none"}, "notes_on_the_results": {"notes": ["The second strongest line, at 1100 cm⁻¹, is 86% as strong as the strongest, so a small error could make them change places.", "The Born charges, as means over directions and each element's atoms, are 3.28 for Si and −1.64 for O. A line's dipole needn't follow from the mean Born charges, since their principal values run from 2.62 to 3.89 for Si and from −3.09 to −0.90 for O.", "The lowest vibration at Γ, at 2 cm⁻¹, is too near zero to tell whether the crystal would distort.", "The stiffness against its softest strain is too small, or too uncertain, to tell whether the structure is mechanically stable.", "The remaining notes are on the crystal's structure and ground state.", "The crystal lies 13 meV per atom above another structure of this formula, a measured one (COD 9005017) in space group P3_221."]}, "run_times": {"this_property": ["r²SCAN DFPT Γ-point phonons, permittivity and Born charges with their ground state (36 atoms, 16 k-points, further k-points of its own for the field's response): 57 s on 16 vCPUs (AMD EPYC)."]}}